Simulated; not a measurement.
{"formula": "Ni2CuSn", "space_group": "Pmmn", "property": "Bader charges", "method": {"name": "r²SCAN, with Bader's analysis of the density", "program": "our DFT code", "known_error": "In our tests on over 100 crystals, our DFT code's and VASP's mean charges of an element differed by 0.01 e in the median, and by about 0.3 e at most, in perchlorates, where our DFT code's match a calculation with all the electrons."}, "notes": ["A Bader charge is not an oxidation state: in a salt it's usually smaller, and in an alloy it also counts how the atoms share the space.", "Our own script averages the atoms' charges, and gives any maximum of the density on a bond between two like atoms of a non-metal or metalloid to those atoms.", "Electrons between the atoms, as in an electride, count as an atom's unless the density has a maximum there.", "The values leave out spin–orbit coupling."], "values": {"mean_charges_e": {"Ni": -0.21, "Cu": -0.01, "Sn": 0.44}, "mean_basin_volumes_Å3": {"Ni": 12.1, "Cu": 11.7, "Sn": 15.8}}, "structure": {"origin_choice": 2, "cell": {"a": 4.291, "b": 5.427, "c": 4.438}, "sites": [["Ni", "4e", 0.25, 0.5004, 0.1896], ["Cu", "2a", 0.25, 0.25, 0.7088], ["Sn", "2b", 0.25, 0.75, 0.6937]], "relaxed_in": "r²SCAN", "starting_structure": "a calculated one from the Alexandria database"}, "ground_state": {"method": "r²SCAN", "program": "our DFT code", "energy_above_hull_meV_per_atom": 32, "magnetic_order": "none"}, "run_times": {"this_property": ["Our DFT code, r²SCAN single point with Bader charges (8 atoms, 864 k-points): 32 s on 4 vCPUs (AMD EPYC)."]}}